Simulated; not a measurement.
{"formula": "Ca3(PO4)2", "space_group": "Amm2", "property": "band gap", "method": {"name": "HSE06, without phonons or spin–orbit coupling, but for the values that name the coupling", "program": "dft"}, "notes": ["Coordinates of k are in the reciprocal axes of the conventional cell."], "caution": "The crystal's structure or ground state is in some doubt; see the notes after the results.", "structure": {"cell": {"a": 7.159, "b": 5.564, "c": 8.806}, "sites": [["Ca", "2a", 0, 0, 0], ["Ca", "4c", 0.2716, 0, 0.3161], ["P", "2a", 0, 0, 0.6576], ["P", "2b", 0.5, 0, 0.9564], ["O", "4c", 0.1726, 0, 0.5592], ["O", "4c", 0.3193, 0, 0.0534], ["O", "4d", 0, 0.2262, 0.7657], ["O", "4e", 0.5, 0.2263, 0.8559]], "relaxed_in": "r²SCAN", "starting_structure": "a calculated one from the Materials Project"}, "values": {"band_gap_eV": 6.4, "gap_type": "indirect", "valence_top_at": "zone-boundary point k = (0.5, 0, 0)", "conduction_bottom_at": "Γ", "least_direct_gap_eV": 6.44, "least_direct_gap_at": "Γ", "band_gap_with_spin_orbit_eV": 6.4}, "ground_state": {"method": "r²SCAN", "program": "dft", "energy_above_hull_meV_per_atom": 89, "band_gap_eV": 5.3, "magnetic_order": "none"}, "notes_on_the_results": {"notes": ["Spin–orbit coupling doesn't change the gap in r²SCAN on this structure, and so is taken not to change HSE06's.", "The remaining notes are on the crystal's structure and ground state.", "The crystal's relaxation began in space group C2 with 13 atoms in the primitive cell, and ended within 0.03 Å of the higher symmetry of space group Amm2.", "The crystal lies 89 meV per atom above another structure of this formula, one from the Materials Project in space group R3.", "Another structure of this formula, a measured one (COD 9005865) in space group R-3m, lies 75 meV per atom below the crystal."], "on_the_method": {"known_error": "In our tests on 19 crystals other than halides to which it gave over 6 eV, HSE06 missed the measured gap, mostly an edge of absorption, by 0.65 eV on average, and was usually too narrow."}}, "run_times": {"this_property": ["HSE06 single point with band energies (13 atoms, 30 k-points, bands at 4 k-points): 23 s on 16 vCPUs (Intel Xeon).", "r²SCAN+SOC single point with band energies (13 atoms, 60 k-points, with a search for the band edges over many further k-points): 1.7 min on 16 vCPUs (Intel Xeon).", "Together these used 33 vCPU-minutes.", "Of these, the runs added for a study of the band edges with spin–orbit coupling (methods run: r²SCAN+SOC) used 27 vCPU-minutes.", "A calculation may also rest on runs that weren't added for it."]}}